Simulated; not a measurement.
{"formula": "Zn3WN4", "space_group": "I-42m", "property": "infrared spectrum", "method": {"name": "r²SCAN, from the harmonic vibrations at Γ and the Born charges", "program": "dft", "known_error": "In our tests of r²SCAN on 200 measured infrared and Raman lines of 41 crystals, half of the frequencies were within 1.6% and nine in ten within 7%, soft ones worst, but no intensity was compared with a measurement."}, "notes": ["By symmetry, the optical modes are 2A1 + 2B1, seen in Raman spectra alone; 4B2 + 6E, seen in both Raman and infrared spectra; and A2, seen in neither.", "Only a few kinds of bond are examined in naming a mode's motion, so it may also stretch others.", "The lines are at their harmonic, transverse frequencies. Stability away from Γ wasn't calculated. Intensities are areas, averaged over directions and for a mole of the formula as it's written. A relative one has the largest as 100, and is null where symmetry forbids the line. Brackets give the direction of the field that is absorbed. Only the main shares of the kinetic energy are given.", "The values leave out spin–orbit coupling.", "The remaining notes are on the crystal's structure and ground state.", "The gap in r²SCAN is typically 20 to 30% too narrow, by our tests."], "caution": "The crystal's structure or ground state is in some doubt; see the notes after the results.", "structure": {"cell": {"a": 4.615, "c": 9.114}, "sites": [["Zn", "2a", 0, 0, 0], ["Zn", "4d", 0, 0.5, 0.25], ["W", "2b", 0, 0, 0.5], ["N", "8i", 0.2341, 0.2341, 0.3813]], "relaxed_in": "r²SCAN", "starting_structure": "a calculated one from the Alexandria database"}, "values": {"infrared_active_lines": 10, "strongest_line_cm-1": 702, "its_intensity_km_per_mol": 3778, "total_intensity_km_per_mol": 8136, "highest_polar_longitudinal_frequency_cm-1": 824, "lines": [{"frequency_cm-1": 146, "symmetry": "E (⊥ c)", "relative_intensity": 0, "raman_active": true, "kinetic_energy": "Zn 86%"}, {"frequency_cm-1": 153, "symmetry": "B2 (∥ c)", "relative_intensity": 0, "raman_active": true, "kinetic_energy": "Zn 74%, W 25%"}, {"frequency_cm-1": 158, "symmetry": "B1", "relative_intensity": null, "raman_active": true, "kinetic_energy": "Zn 96%"}, {"frequency_cm-1": 173, "symmetry": "E (⊥ c)", "relative_intensity": 2, "raman_active": true, "kinetic_energy": "Zn 74%, W 22%"}, {"frequency_cm-1": 212, "symmetry": "E (⊥ c)", "relative_intensity": 9, "raman_active": true, "kinetic_energy": "Zn 81%, W 16%"}, {"frequency_cm-1": 230, "symmetry": "B2 (∥ c)", "relative_intensity": 5, "raman_active": true, "kinetic_energy": "Zn 76%, W 21%"}, {"frequency_cm-1": 431, "symmetry": "B2 (∥ c)", "relative_intensity": 19, "raman_active": true, "kinetic_energy": "N 91%"}, {"frequency_cm-1": 435, "symmetry": "E (⊥ c)", "relative_intensity": 25, "raman_active": true, "kinetic_energy": "N 91%"}, {"frequency_cm-1": 456, "symmetry": "E (⊥ c)", "relative_intensity": 10, "raman_active": true, "kinetic_energy": "N 93%"}, {"frequency_cm-1": 504, "symmetry": "A2", "relative_intensity": null, "raman_active": false, "kinetic_energy": "N 100%"}, {"frequency_cm-1": 550, "symmetry": "A1", "relative_intensity": null, "raman_active": true, "kinetic_energy": "N 100%"}, {"frequency_cm-1": 562, "symmetry": "B1", "relative_intensity": null, "raman_active": true, "kinetic_energy": "N 96%"}, {"frequency_cm-1": 702, "symmetry": "E (⊥ c)", "relative_intensity": 100, "raman_active": true, "kinetic_energy": "N 91%", "motion": "stretches W–N"}, {"frequency_cm-1": 720, "symmetry": "B2 (∥ c)", "relative_intensity": 46, "raman_active": true, "kinetic_energy": "N 91%", "motion": "stretches W–N"}, {"frequency_cm-1": 888, "symmetry": "A1", "relative_intensity": null, "raman_active": true, "kinetic_energy": "N 100%", "motion": "stretches W–N"}]}, "ground_state": {"method": "r²SCAN", "program": "dft", "energy_above_hull_meV_per_atom": 11, "magnetic_order": "none"}, "notes_on_the_results": {"notes": ["The Born charges, as means over directions and each element's atoms, are 2.19 for Zn, 3.98 for W and −2.64 for N. A line's dipole needn't follow from the mean Born charges, since their principal values run from 1.14 to 2.73 for Zn and from −4.45 to −1.68 for N.", "The remaining notes are on the crystal's structure and ground state.", "The crystal lies 11 meV per atom above another structure of this formula, one from the Materials Project in space group Pmn2_1."]}, "run_times": {"this_property": ["r²SCAN DFPT Γ-point phonons, permittivity and Born charges with their ground state (8 atoms, 147 k-points, further k-points of its own for the field's response): 14 s on 16 vCPUs (AMD EPYC)."]}}